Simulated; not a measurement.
{"formula": "KAmO3", "space_group": "Pm-3m", "property": "relaxed structure and formation energy", "method": {"name": "r²SCAN", "program": "dft", "known_error": "On compounds of Pa to Cm in our tests, with or without rVV10, it missed over 50 measured formation enthalpies by 0.07 to 0.08 eV per atom and 147 volumes by 2.2% on average."}, "notes": ["DFT took every step of the relaxation. No distortion of lower symmetry was looked for, except any that an order of spins or orbitals brings, so the crystal may be unstable against one.", "The values with spin–orbit coupling rest on a further run, with no atom moved and the spins started along c. All the others leave it out. With Pa to Cm we haven't tested the coupling's effect on the formation energy against measurement, and it can differ much between functionals and between programs.", "The hull is built from a list of measured and predicted phases of these elements, in the same method. Most of those were relaxed by a learned potential and then loosely by DFT, which in a few left the potential's cell as it was.", "In our tests the cohesive energies of Th to Cm missed by up to 1 eV per atom.", "The density takes Am's mass number as 243.", "The formation energy is relative to bcc K, distorted double hcp Am (antiferromagnetic in r²SCAN, unlike the real metal) and O₂ molecules.", "Our list of phases has no other structure of this formula, so none was compared.", "Nearly all the compounds of Am from which the hull is built are copies of like elements' compounds, so a missing competing phase is likelier than usual.", "A partly filled 5f shell has several states in r²SCAN, and a calculation can end in one that is up to 0.1 eV per atom above the lowest, with another gap and another ranking of the magnetic orders. In our tests against measurement, r²SCAN bound trivalent americium too weakly, by about 0.8 eV for each Am atom, and tetravalent by 0.4. So it can make americium divalent where it really isn't.", "The moments on americium are the spins alone, without the orbital moment, which opposes the spin and is usually as large or larger. The real moments on americium, and their order, may be quite different, or they may vanish.", "Americium has no stable isotope, so this crystal is radioactive.", "Its gap is called direct or indirect in the zone of the magnetic cell, which is twice as large as the crystal's primitive cell and folds its bands. r²SCAN puts the filled 5f levels of americium too high and the empty ones too low, so the real gap may be much wider than r²SCAN's, as it was by 1.5 to 2 eV in our tests of three dioxides.", "With spin–orbit coupling a gap in r²SCAN is usually too narrow, so it needn't be nearer the real one than the gap without.", "r²SCAN can choose the wrong magnetic order, or give one to a crystal that really has none."], "values": {"formation_energy_eV_per_atom": -2.424, "energy_above_hull_meV_per_atom": 3, "cohesive_energy_eV_per_atom": 4.76, "band_gap_eV": 1.07, "gap_is_direct": false, "least_direct_gap_eV": 1.23, "density_g_per_cm3": 7.22, "volume_Å3_per_atom": 15.18, "magnetic_order": "antiferromagnetic", "kind_of_order_is_decided_in_this_method": true, "net_moment_μB_per_formula_unit": 0.0, "formation_energy_with_spin_orbit_eV_per_atom": -2.549, "band_gap_with_spin_orbit_eV": 0.84, "dimensions_of_bonding": 3, "is_polar": false, "nearest_neighbours_Å": {"Am–O": 2.12, "K–O": 2.99}, "neighbours": {"K": "12 O at 2.99 Å [KO₁₂ cuboctahedron]", "Am": "6 O at 2.12 Å [AmO₆ octahedron]", "O": "2 Am at 2.12 Å (180° apart) and 4 K at 2.99 Å"}, "shortest_distances_of_other_pairs_Å": {"K–Am": 3.67}, "lowest_mixture_of_other_formulas": [{"formula": "K2AmO4", "space_group": "Pbam", "share_of_atoms": 0.7, "formation_energy_eV_per_atom": -2.143, "structure_is_by_analogy": true}, {"formula": "AmO2", "space_group": "Fm-3m", "share_of_atoms": 0.3, "formation_energy_eV_per_atom": -3.092}], "energy_above_that_mixture_meV_per_atom": 3}, "structure": {"cell": {"a": 4.234}, "sites": [["K", "1a", 0, 0, 0], ["Am", "1b", 0.5, 0.5, 0.5], ["O", "3c", 0, 0.5, 0.5]], "relaxed_in": "r²SCAN", "before_relaxation": {"source": "a guess, made by putting other elements into another crystal's structure, with its cell estimated from like compounds, by learned potentials and a fit to DFT's volumes", "space_group": "Pm-3m", "cell": {"a": 4.262}, "sites": [["K", "1a", 0, 0, 0], ["Am", "1b", 0.5, 0.5, 0.5], ["O", "3c", 0, 0.5, 0.5]]}}, "notes_on_the_results": {"notes": ["Through its 6 O, Am shares corners with 6 Am (Am–O–Am 180°). That count leaves out K.", "The relaxed crystal is itself among the listed phases, one built by analogy with a form of KNpO₃."]}, "run_times": {"relaxation_and_ground_state": ["r²SCAN single point, 17 runs (spin-polarised): from 6 s (5 atoms, 108 k-points) to 39 s (10 atoms, 7×7×7 k-mesh) on 4 vCPUs (Intel Xeon), summing to 5.1 min.", "r²SCAN relaxation, 2 runs (spin-polarised, 4 steps): 20 s (5 atoms, 500 k-points) and 27 s (10 atoms, 4×4×4 k-mesh) on 4 vCPUs (Intel Xeon).", "r²SCAN single point with band energies, 4 runs (10 atoms, spin-polarised): from 14 s (4×4×4 k-mesh, bands at 9 k-points) to 29 s (7×7×7 k-mesh, bands at 17 k-points) on 4 vCPUs (Intel Xeon), summing to 95 s.", "r²SCAN+SOC single point with band energies (10 atoms, 4×4×4 k-mesh, bands at 9 k-points): 1.7 min on 4 vCPUs (Intel Xeon).", "r²SCAN+SOC single point with band energies (10 atoms, 4×4×4 k-mesh, with a search for the band edges over many further k-points): 75 s on 16 vCPUs (Intel Xeon).", "Together these used 57 vCPU-minutes."]}}